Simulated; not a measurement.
{"formula": "K3Cu2ZnF9", "space_group": "C2", "property": "electric field gradients and quadrupole couplings", "method": {"name": "r²SCAN+U (U = 3 eV on Cu)", "program": "dft", "known_error": "In our tests on 74 crystals, none a known magnet or with a U, 83 quadrupole couplings lay typically 10% from the measured ones, but small ones can be far off, and in four salts with nearly degenerate d orbitals Fe's Mössbauer splittings were mostly 1.6 to 3 times too large."}, "notes": ["The gradients are for atoms at rest. Vzz is the tensor's principal value of largest size. A coupling is the size of eQVzz/h, for the isotope's tabulated quadrupole moment Q (Stone, IAEA, INDC(NDS)-0833, 2021). A site's number counts its element's sites in the structure's order.", "The gradients are those of the magnetic state, whose order, uneven filling of the orbitals or slight distortion can give a site a gradient or an asymmetry that the structure's symmetry forbids. Where it makes a site's atoms differ, the largest is given. An NQR line leaves out the hyperfine field of that order, which would split it.", "The remaining notes are on the crystal's structure and ground state.", "In our tests on five chlorides and bromides, the gap in r²SCAN with a U was up to 1.5 eV too narrow. We have tested no fluoride, whose gap may be several eV too narrow.", "r²SCAN+U can choose the wrong magnetic order, or give one to a crystal that really has none.", "With a U, an order of the d orbitals can distort a crystal far more than it really does."], "caution": "Some of these results are doubtful; see the notes after them.", "structure": {"cell": {"a": 9.807, "b": 5.773, "c": 7.01, "beta": 91.09}, "sites": [["K", "2a", 0, 0, 0], ["K", "4c", 0.1676, 0.5141, 0.6665], ["Cu", "4c", 0.1644, 0.5038, 0.1676], ["Zn", "2b", 0, 0.0185, 0.5], ["F", "2a", 0, 0.485, 0], ["F", "4c", 0.0783, 0.7823, 0.3314], ["F", "4c", 0.0843, 0.2779, 0.3346], ["F", "4c", 0.1715, 0.0211, 0.6659], ["F", "4c", 0.2427, 0.7201, 0.9997]], "relaxed_in": "r²SCAN+U (U = 3 eV on Cu)", "starting_structure": "a calculated one from the Alexandria database"}, "values": {"sites": {"K1": {"Vzz_1e21_V_per_m2": -0.33, "asymmetry": 0.1, "isotope": "39K", "quadrupole_coupling_size_MHz": 0.479, "highest_NQR_line_MHz": 0.24}, "K2": {"Vzz_1e21_V_per_m2": -0.5, "asymmetry": 0.97, "isotope": "39K", "quadrupole_coupling_size_MHz": 0.724, "highest_NQR_line_MHz": 0.415}, "Cu": {"Vzz_1e21_V_per_m2": -24.2, "asymmetry": 0.71, "Vzz_axis": "at 89° to its shortest bond (to F)", "isotope": "63Cu", "quadrupole_coupling_size_MHz": 129, "highest_NQR_line_MHz": 69.7}, "Zn": {"Vzz_1e21_V_per_m2": 0.72, "asymmetry": 1.0, "isotope": "67Zn", "quadrupole_coupling_size_MHz": 2.14, "highest_NQR_line_MHz": 0.565}, "F1": {"Vzz_1e21_V_per_m2": 12.3, "asymmetry": 0.01}, "F2": {"Vzz_1e21_V_per_m2": 8.1, "asymmetry": 0.01}, "F3": {"Vzz_1e21_V_per_m2": 11.7, "asymmetry": 0.03}, "F4": {"Vzz_1e21_V_per_m2": 10.9, "asymmetry": 0.02}, "F5": {"Vzz_1e21_V_per_m2": 10.9, "asymmetry": 0.04}}}, "ground_state": {"method": "r²SCAN+U", "program": "dft", "energy_above_hull_meV_per_atom": 10, "magnetic_order": "antiferromagnetic"}, "notes_on_the_results": {"notes": ["By Löwdin's projections, Cu's d orbitals hold 9.16 electrons, and dxy + dx²−y² − (dxz + dyz)/2 − dz² is −0.72, with z along the axis of Vzz. These counts move charge from anions to cations, so they compare only between sites with like neighbours, and to about 0.03 electron. A positive imbalance makes Vzz more positive, but uneven p orbitals, which aren't counted, often outweigh it.", "Where the asymmetry is near 1, Vzz's sign and axis say little.", "The remaining notes are on the crystal's structure and ground state.", "The crystal's relaxation began in space group P-3m1 with 15 atoms in the primitive cell, and didn't keep that symmetry.", "The electrons with a U may settle in several states, and this is the lowest that a search found in this cell."]}, "run_times": {"this_property": ["r²SCAN+U single point with electric field gradients (30 atoms, 96 k-points, spin-polarised): 1.7 min on 16 vCPUs (Intel Xeon).", "r²SCAN+U single point (30 atoms, 96 k-points, spin-polarised): 2.5 min on 16 vCPUs (Intel Xeon).", "Together these used 67 vCPU-minutes."]}}